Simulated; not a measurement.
{"step": "Zn(C2H5)2* + MoOCl3* → Zn(C2H5)2Cl* + MoOCl2*", "face": "Mo(110)", "about": "Part of a network of reactions for the thermal atomic layer deposition of Mo on itself. The slab was cut from the crystal at rev-vdW-DF2's lattice (a = 3.149 Å), and is 6.7 Å thick, with its lowest 50% of atoms held. In rev-vdW-DF2's tests of this slab with Cl, CO and an adatom, a finer k-mesh than the energies' moved an energy of adsorption by up to 0.03 eV (1.5%), a wider cell (where the site was the same) by 0.02 eV (0.8%), and more held layers by 0.02 eV (0.9%), where the percentages are of those energies' mean size. ", "method": "Plane-wave PAW DFT in our DFT code. rev-vdW-DF2 made the structures and vibrations, from starts that learned potentials proposed, and r²SCAN+rVV10, optB88-vdW and RPBE are single points on those structures. optB88-vdW is close kin to rev-vdW-DF2, so their agreement shows little, and RPBE has no dispersion, so it binds large fragments too weakly. A star marks what is adsorbed. Each fragment is alone in its cell on a clean face, where a film that grows is crowded and rough. Energies are electronic, with no zero-point energy unless they say so. The slab is Mo64, with its lowest 32 atoms held, in a cell of 1.12 nm² by 25 Å, with a dipole correction. Its k-mesh is 2×2 shifted for structures and 3×3 for energies, which are extrapolated from a Gaussian smearing of 0.2 eV. Each energy had a search for lower electronic states. rev-vdW-DF2's also tested for a magnet, and the other methods have spin only where it found one. Reactants and products are each at their lowest found, and apart, from runs that aren't among those timed here. For a metal complex that any cycle doses, a whole silane, H2, O2, O3 and N2O, that is only among the forms in which it lands from the gas.", "search": "The learned potential PET-MAD began 36 scans and 80 guesses with the bonds half made, and refined the lowest.", "known_errors": ["Against 9 binding energies of H, O and small molecules on Ru, Rh and Ir, derived from measurements, the mean absolute error was 0.33 eV (29% of the mean size) in rev-vdW-DF2, 0.49 (43%) in r²SCAN+rVV10, 0.33 (29%) in optB88-vdW and 0.29 (25%) in RPBE. In rev-vdW-DF2, all of them were too strong. RPBE's error is mostly that of NH₃ and two alkanes, which it binds too weakly or not at all. In rev-vdW-DF2, 7 differences between them of over 0.2 eV (0.61 on average) were 25% off, and 100% had the right sign. So rev-vdW-DF2 missed our pass mark (0.2 eV and 25%, with differences under 50% off and 85% right in sign). Trends between faces are barely tested. No measured case had a halogen, a precursor or a large ligand, or was on Mo or a compound.", "In all 26 whole reactions that were checked against tabulated enthalpies (of metal halides, carbonyls and RuO₄), all four methods put the way from the gaseous precursor to the film too far uphill, by a mean 1.6 to 1.9 eV a molecule (47% to 57% of the mean size). Their spread doesn't show this error, and how it's shared among the steps is unknown.", "A random 162 steps were searched again on PET-MAD alone, about three times as hard and from another seed. In rev-vdW-DF2 its top was over 0.1 eV lower (about 14% of a typical barrier) in 24, and that much higher in 11. Only 10 of the lower ones were converged saddles that lead to the products, and those were at most 0.5 eV lower.", "As a test of the program alone, VASP made r²SCAN+rVV10 single points on the same structures for 1099 steps of smaller fragments without spin. Its barriers differed from our DFT code's by a mean 0.004 eV (0.6% of their mean size), and by at most 0.03."], "outcome": "Its barrier is unknown, which doesn't show that the step is slow. The search with the potential found no path from these reactants to these products.", "notes": ["Zn(C2H5)2Cl* has no energy, as it relaxed to Zn(C2H5)* + C2H5* + Cl*."], "run_times": ["a search for a fragment's poses with the learned potential PET-MAD (115 atoms): 2,025 s on 16 vCPUs (Intel Xeon).", "a search for a step's saddles with the learned potential PET-MAD (120 atoms): 2,702 s on 16 vCPUs (Intel Xeon)."]}